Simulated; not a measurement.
{"formula": "La2NiAlO6", "space_group": "C2/m", "property": "band gap and magnetic moments under pressure", "method": {"name": "r²SCAN+U (U = 2.4 eV on Ni), from cells of slightly less and more volume with the shape and atoms relaxed, at 0 K", "program": "dft", "known_error": "In our tests of r²SCAN on nine mostly stiff crystals without moments, the gap's dE/d ln V was on average 1.0 eV from the measured one and its dE/dP 7 meV per GPa, though a soft crystal's error per GPa can be many times that, and those tests say nothing of a magnet's slopes."}, "notes": ["The remaining notes are on the crystal's structure and ground state.", "In our tests on oxides, the gap in r²SCAN with a U missed measured ones by 0.5 eV on average, and was about as often too wide as too narrow.", "r²SCAN+U can choose the wrong magnetic order, or give one to a crystal that really has none."], "caution": "Some of these results are doubtful; see the notes after them.", "structure": {"cell": {"a": 9.422, "b": 5.333, "c": 5.379, "beta": 123.86}, "sites": [["La", "4i", 0.2518, 0, 0.7556], ["Ni", "2a", 0, 0, 0], ["Al", "2d", 0, 0.5, 0.5], ["O", "4i", 0.2647, 0, 0.3198], ["O", "8j", 0.0309, 0.2493, 0.7825]], "relaxed_in": "r²SCAN+U (U = 2.4 eV on Ni)", "starting_structure": "a calculated one from the Alexandria database"}, "values": {"gap_slope_with_pressure_meV_per_GPa": null, "gap_slope_with_log_volume_eV": null, "least_direct_gap_slope_with_log_volume_eV": 0.18, "log_moment_slope_with_log_volume": 1.68, "hydrostatic_bulk_modulus_GPa": 172}, "ground_state": {"method": "r²SCAN+U", "program": "dft", "energy_above_hull_meV_per_atom": 41, "band_gap_eV": 0.59, "magnetic_order": "ferromagnetic"}, "notes_on_the_results": {"notes": ["With 2% less and more volume (steps of 0.02 in ln V), and the shape and atoms relaxed, in the same magnetic order, the pressure changes by +3.62 and −3.25 GPa, which is a bulk modulus of 172 GPa. Each 1% of volume changes a by 0.32%, b by 0.29% and c by 0.31%, and the angles too.", "The r²SCAN+U gap changes by −12 meV when squeezed and by +1 meV when stretched. Those make no single slope, as the top of the valence bands moves to another k-point when squeezed. The squeezed side alone gives a dE/d ln V of 0.61 eV and the stretched side 0.07, and neither counts as a result.", "The least direct gap changes by −4 meV when squeezed and by +3 meV when stretched, so its dE/d ln V is 0.18 eV and its dE/dP is −1.0 meV per GPa.", "The integral of the spin density's size, which is 0.14 μB per atom, changes by −3.16% when squeezed and by +3.55% when stretched, so d ln m/d ln V is 1.68. The net moment doesn't change.", "Its elastic constants didn't settle whether the structure is mechanically stable, and these results are for it with its symmetry kept.", "A slope of under 1 eV in the volume is within the method's error, so even its sign is unsure.", "The remaining notes are on the crystal's structure and ground state.", "The crystal's relaxation began in space group P2_1/c with 20 atoms in the primitive cell, and ended within 0.03 Å of the higher symmetry of space group C2/m."]}, "run_times": {"this_property": ["r²SCAN+U relaxation in a fixed cell, 7 runs (20 atoms, 200 k-points, spin-polarised): from 30 s (1 step) to 80 s (5 steps) on 16 vCPUs (AMD EPYC), summing to 5.9 min.", "r²SCAN+U single point, 3 runs (10 atoms, 7×7×7 k-mesh, spin-polarised): 11 to 14 s each on 16 vCPUs (AMD EPYC), summing to 38 s.", "r²SCAN+U single point with band energies, 3 runs (10 atoms, 7×7×7 k-mesh, spin-polarised): from 14 s (bands at 90 k-points) to 21 s (bands at 87 k-points) on 16 vCPUs (AMD EPYC), summing to 49 s.", "Together these used 2.0 vCPU-hours."]}}